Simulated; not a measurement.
{"reaction": "IrF5 → IrF4 + F", "what": "Loss of F from iridium pentafluoride as a radical, in the gas", "about": "Each species is calculated as one uncharged molecule in vacuum, in its lowest form found, whatever its form in a real solid, liquid or vapour. Molecules are chosen to fill series, and some have never been made.", "series": ["Loss of F from MF5 as a radical, in the gas", "Loss of F from IrFₙ as a radical, in the gas"], "method": {"program": "The DFT code, in Gaussian basis sets, with all electrons and scalar relativity (X2C).", "structures": "Shapes, conformers and spins were searched with the learned potential OrbMol-v2. The lowest few of each spin were then relaxed in PBE0-D3(BJ), which also gave the harmonic vibrations. That used x2c-TZVPPall on C and H, and the energies' basis on other atoms.", "energies": "Single points on those structures, each with a search for lower electronic states, in x2c-TZVPPall (quadruple zeta from K on) with added diffuse functions, and with no counterpoise correction. Open shells are unrestricted, and so is a singlet where that lowers it. Each species has the spin that is lowest in ωB97M-V, which is the main method. ωB97M(2) is a double hybrid. Its second-order term can fail badly for a partly filled d shell, above all in the first row.", "CCSD(T)": "On restricted Hartree–Fock orbitals, in x2c-TZVPPall, plus MP2's change on going to x2c-QZVPPall with added diffuse functions. Hf to Hg instead have cc-pwCVTZ-PP and cc-pwCVQZ-PP, with core potentials. The valence is correlated, with any shells just under it, and the rest is frozen. It isn't extrapolated to a complete basis.", "thermal_terms": "An ideal gas at 1 bar, of rigid rotors with PBE0-D3(BJ)'s unscaled harmonic vibrations. The entropy of modes under about 100 cm⁻¹ is damped by Grimme's formula. Only one conformer counts, so entropies and free energies of floppy molecules are rough. All the methods share these terms, and the spin–orbit shift.", "charges_and_bond_orders": "Intrinsic charges and spin populations come from the DFT code's own form of intrinsic atomic orbitals, and bond orders are Wiberg–Mayer indices in similar orbitals.", "spin_orbit_coupling": "Its shift is that of self-consistent two-component PBE0, in a triple-zeta basis with spin–orbit core potentials on heavy atoms. A light degenerate radical has its first-order lowering instead, and a free F, Cl or Br atom has its hydride's shift plus that lowering (an atom's from the DFT code's built-in PBE atom)."}, "check_against_measurements": "This reaction counts as unchecked, as the check had too few cases like it. On 30 measured transition metals' bond enthalpies (nearly all to F, Cl or methyl, and none of them to Zr or Hf), ωB97M-V is off by a mean of 18 kJ/mol (4.8%), and passes the marks that were set beforehand.", "check_of_the_search": "Of 139 random reactions that were searched again, with 2.5 times the effort and other random starts, 0 of 263 species and 2 of 32 saddles came out over 4 kJ/mol lower. The largest fall in a barrier was 41 kJ/mol (13%). The reaction enthalpies moved by a mean of 0.1 kJ/mol (0.04%). That leaves out 1 whose repeat hadn't ended.", "products_less_reactants": {"enthalpy_at_298_K_kJ_per_mol": {"ωB97M-V": 170.6, "PBE0-D3(BJ)": 174.8, "r²SCAN-D4": 199.7, "ωB97M(2)": 180.8, "CCSD(T)": 163.5}, "agreement": "The 5 values agree on its sign. They span 36 kJ/mol, or 21% of ωB97M-V's.", "its_parts_kJ_per_mol": {"ωB97M-V electronic energy": 155.9, "spin–orbit shift": 17.6, "PBE0-D3(BJ) zero-point energy": -5.3, "heating to 298 K": 2.5}, "PBE0-D3(BJ)_entropy_at_298_K_J_per_mol_K": 119, "ωB97M-V_Gibbs_energy_at_1_bar_kJ_per_mol": {"298 K": 135, "500 K": 110, "700 K": 85}, "D3(BJ)_dispersion's_part_of_PBE0's_value_kJ_per_mol": 2.3}, "the_broken_bond_in_PBE0-D3(BJ)": {"ligand": "F", "distances_Å": {"Ir–F": 1.877}, "bond_order": 0.61, "relaxed_force_constant_N_per_m": 464, "ligand's_intrinsic_charge_e": -0.51, "ligand's_Bader_charge_e": -0.55, "electronic_energy_to_part_the_unrelaxed_fragments_kJ_per_mol": 383, "their_relaxation_afterwards_kJ_per_mol": {"the rest": -223, "the ligand": 0}}, "ceilings_on_the_rate": {"method": "A rough ceiling, as no path was searched: the equilibrium constant, times the rate at which the two products would rejoin if every collision of hard spheres 5 Å across did so, and at most kT/h. A barrier to rejoining, a change of spin or the need to line up makes the real rate lower, perhaps by powers of ten. It's the forward rate alone, in the high-pressure limit, so a small molecule at a reactor's pressure can be far slower, and a surface far faster. The rates aren't checked against measurements, and an error of 10 kJ/mol changes one 8-fold at 300 °C. The methods share their entropies, whose error can be tenfold too, and isn't in the spread.", "200 °C": {"log10_of_the_rate_per_s": {"ωB97M-V": -2.6, "PBE0-D3(BJ)": -3.0, "r²SCAN-D4": -5.8, "ωB97M(2)": -3.7, "CCSD(T)": -1.8}, "spread_across_methods_in_powers_of_ten": 4.0, "in_ωB97M-V": {"set_by": "the products' parting", "ΔH_kJ_per_mol": 171, "log10_of_the_prefactor_of_exp(−ΔH/RT)_per_s": 16.3}}, "300 °C": {"log10_of_the_rate_per_s": {"ωB97M-V": 0.7, "PBE0-D3(BJ)": 0.3, "r²SCAN-D4": -1.9, "ωB97M(2)": -0.2, "CCSD(T)": 1.4}, "spread_across_methods_in_powers_of_ten": 3.3, "in_ωB97M-V": {"set_by": "the products' parting", "ΔH_kJ_per_mol": 171, "log10_of_the_prefactor_of_exp(−ΔH/RT)_per_s": 16.3}}, "400 °C": {"log10_of_the_rate_per_s": {"ωB97M-V": 3.0, "PBE0-D3(BJ)": 2.7, "r²SCAN-D4": 0.8, "ωB97M(2)": 2.2, "CCSD(T)": 3.6}, "spread_across_methods_in_powers_of_ten": 2.8, "in_ωB97M-V": {"set_by": "the products' parting", "ΔH_kJ_per_mol": 171, "log10_of_the_prefactor_of_exp(−ΔH/RT)_per_s": 16.3}}}, "species": [{"species": "IrF5", "name": "iridium pentafluoride", "formula": "F5Ir", "spin": "triplet", "⟨S²⟩_in_ωB97M-V": 2.007, "spins_tried": ["singlet", "triplet", "quintet"], "electronic_energies_of_other_low_spins_over_this_one_kJ_per_mol": {"quintet": {"ωB97M-V": 28.1, "PBE0-D3(BJ)": 16.7, "r²SCAN-D4": 2.6, "ωB97M(2)": 34.9}, "broken-symmetry singlet (a mixture of spins, with ⟨S²⟩ = 1.00 in ωB97M-V)": {"ωB97M-V": 27.1, "PBE0-D3(BJ)": 26.5, "r²SCAN-D4": 23.0, "ωB97M(2)": 27.0}}, "starts_relaxed": {"by the learned potential": 54, "by DFT, until clearly higher": 16}, "in_PBE0-D3(BJ)": {"bonds_to_the_centre": [{"ligand": "F", "count": 3, "distances_Å": {"Ir–F": 1.818}, "bond_order": 0.86, "relaxed_force_constant_N_per_m": 552, "ligand's_intrinsic_charge_e": -0.34}, {"ligand": "F", "count": 2, "distances_Å": {"Ir–F": 1.877}, "bond_order": 0.61, "relaxed_force_constant_N_per_m": 464, "ligand's_intrinsic_charge_e": -0.51}], "angles_degrees": {"F–Ir–F": [90, 91, 98, 163, 177]}, "centre's_charge_e": {"intrinsic": 2.22, "Bader": 2.49}, "centre's_intrinsic_spin_population": 1.33, "dipole_moment_D": 1.26, "highest_filled_level_eV": -9.49, "orbital_gap_eV": 3.0, "zero_point_energy_kJ_per_mol": 29.1, "entropy_at_298_K_J_per_mol_K": 371, "strongest_harmonic_infrared_bands_[cm⁻¹,km/mol]": [[225, 13], [254, 12], [684, 208], [724, 208], [746, 16]], "atoms_Å": "Ir 0.000 0.000 0.000; F -1.125 -1.407 0.247; F -1.110 1.123 1.014; F 1.168 -1.052 -1.025; F -0.740 0.660 -1.533; F 1.068 -0.249 1.460"}}, {"species": "IrF4", "name": "iridium tetrafluoride", "formula": "F4Ir", "spin": "quartet", "⟨S²⟩_in_ωB97M-V": 3.759, "spins_tried": ["doublet", "quartet", "sextet"], "electronic_energies_of_other_low_spins_over_this_one_kJ_per_mol": {"broken-symmetry doublet (a mixture of spins, with ⟨S²⟩ = 1.70 in ωB97M-V)": {"ωB97M-V": 61.8, "PBE0-D3(BJ)": 59.0, "r²SCAN-D4": 53.1, "ωB97M(2)": 58.2}}, "starts_relaxed": {"by the learned potential": 42, "by DFT, until clearly higher": 17}, "in_PBE0-D3(BJ)": {"bonds_to_the_centre": [{"ligand": "F", "count": 4, "distances_Å": {"Ir–F": 1.83}, "bond_order": 0.74, "relaxed_force_constant_N_per_m": 524, "ligand's_intrinsic_charge_e": -0.46}], "angles_degrees": {"F–Ir–F": [90, 180]}, "centre's_charge_e": {"intrinsic": 1.83, "Bader": 2.1}, "centre's_intrinsic_spin_population": 2.16, "dipole_moment_D": 0.0, "highest_filled_level_eV": -10.01, "orbital_gap_eV": 4.21, "zero_point_energy_kJ_per_mol": 23.8, "entropy_at_298_K_J_per_mol_K": 332, "strongest_harmonic_infrared_bands_[cm⁻¹,km/mol]": [[201, 11], [250, 15], [731, 397]], "atoms_Å": "Ir 0.000 0.000 0.000; F -1.672 0.687 0.285; F 0.127 -0.429 1.775; F -0.127 0.429 -1.775; F 1.672 -0.687 -0.286"}}, {"species": "F", "name": "fluorine atom", "formula": "F", "smiles": "[F]", "spin": "doublet", "⟨S²⟩_in_ωB97M-V": 0.752}], "run_times": ["search over shapes, conformers and spins, with the learned potential OrbMol-v2, 2 runs (5 to 6 atoms): 33 to 37 s each on 4 vCPUs (AMD EPYC, Intel Xeon).", "PBE0-D3(BJ) relaxations and vibrations, in the DFT code, 3 runs (1 to 6 atoms): 4 to 4,718 s each on 4 vCPUs (AMD EPYC).", "single points in four functionals, with PBE0's charges and bond orders, in the DFT code, 6 runs (1 to 6 atoms): 3 to 245 s each on 4 vCPUs (AMD EPYC).", "PBE0 single points without and with spin–orbit coupling, in the DFT code, 3 runs (2 to 6 atoms): 3 to 44 s each on 4 vCPUs (AMD EPYC).", "CCSD(T) in a triple-zeta basis, and MP2 in a quadruple-zeta one, in the DFT code (6 atoms): 628 s on 16 vCPUs (AMD EPYC).", "CCSD(T) in a triple-zeta basis, and MP2 in a quadruple-zeta one, in the DFT code (5 atoms): 262 s on 8 vCPUs (AMD EPYC).", "CCSD(T) in a triple-zeta basis, and MP2 in a quadruple-zeta one, in the DFT code (1 atoms): 4 s on 4 vCPUs (AMD EPYC).", "PBE0-D3(BJ) single points of the two unrelaxed fragments, in the DFT code (5 atoms): 14 s on 4 vCPUs (AMD EPYC)."]}